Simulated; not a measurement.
{"formula": "K3Ni(CO3)(PO4)", "space_group": "Pmmn", "property": "effective masses", "method": {"name": "r²SCAN+U without spin–orbit coupling or phonons, as the bare bands' conductivity masses, averaged over each edge's carriers at 300 K", "program": "The DFT code and BoltzTraP2 26.3.1"}, "notes": ["A carrier's mass is the harmonic mean over directions.", "The distance to the next band is the least at one k-point, among the states within 0.1 eV of the edge.", "The masses are averaged over magnetic domains.", "The moments are held in their order, which a real crystal may have lost at 300 K. Another order, even of nearly the same energy, can halve or double a heavy mass.", "Values are capped at 50 mₑ. A heavier mass is only rough, and the interpolation's noise can make it far too light.", "These masses can depend strongly on the U, and with the same U two codes differed by a quarter in one of our tests. Real carriers in such a crystal may hop as small polarons, which are left out.", "The remaining notes are on the crystal's structure and ground state.", "In our tests on oxides of divalent Mn or Ni, the gap in r²SCAN with a U was mostly too narrow, by up to 1.8 eV.", "r²SCAN+U can choose the wrong magnetic order, or give one to a crystal that really has none."], "caution": "Some of these results are doubtful; see the notes after them.", "values": {"electron_mass_mₑ": "over 50", "electron_masses_by_direction_mₑ": {"along b": "over 50", "along a": "over 50", "along c": "over 50"}, "electron_density_of_states_mass_mₑ": 30, "effective_density_of_conduction_states_at_300_K_per_cm3": 4.1e+21, "distance_to_the_next_conduction_band_of_its_spin_eV": 0.0, "hole_mass_mₑ": 15, "hole_masses_by_direction_mₑ": {"along b": 12, "along a": 16, "along c": 19}, "hole_density_of_states_mass_mₑ": 12, "effective_density_of_valence_states_at_300_K_per_cm3": 1.1e+21, "distance_to_the_next_valence_band_of_its_spin_eV": 0.0}, "structure": {"origin_choice": 2, "cell": {"a": 5.568, "b": 6.727, "c": 9.433}, "sites": [["K", "2a", 0.25, 0.25, 0.0685], ["K", "4e", 0.25, 0.5107, 0.7011], ["Ni", "2b", 0.25, 0.75, 0.3451], ["C", "2b", 0.25, 0.75, 0.0815], ["P", "2a", 0.25, 0.25, 0.4184], ["O", "2b", 0.25, 0.75, 0.9464], ["O", "4e", 0.25, 0.0645, 0.3217], ["O", "4f", 0.0229, 0.25, 0.5114], ["O", "4f", 0.552, 0.25, 0.8457]], "relaxed_in": "r²SCAN+U (U = 2.4 eV on Ni)", "starting_structure": "a calculated one from the Alexandria database"}, "ground_state": {"method": "r²SCAN+U", "program": "dft", "energy_above_hull_meV_per_atom": 0, "magnetic_order": "antiferromagnetic"}, "notes_on_the_results": {"notes": ["Electrons: 71 mₑ along b, 110 along a and 570 along c, with a harmonic mean of 120. Their density-of-states mass, with all bands and valleys, is 29.7 mₑ. At the edge's own wavevector, the next band of its spin lies 0.02 eV higher. Among the states within 0.1 eV of the edge, that vertical distance falls to zero.", "The magnetic cell is twice as large as the crystal's primitive cell. That folds the bands, so the next band can be the same one, brought from another wavevector.", "A check of the slopes at some points suggests that the interpolation makes the electrons about 8% too heavy.", "A check of the slopes at some points suggests that the interpolation makes the holes about 13% too heavy."], "on_the_method": {"known_error": "We have no test on magnets or on bands as narrow as its electrons' and holes', whose masses depend strongly on the functional and the U, and whose real carriers often hop as small polarons."}}, "run_times": {"this_property": ["r²SCAN+U single point with band energies, 7 runs (52 atoms, 60 k-points, spin-polarised): from 45 s (bands at 2 k-points) to 7.1 min (bands at 160 k-points) on 16 vCPUs, summing to 21 min.", "BoltzTraP2, band interpolation and Boltzmann transport (52 atoms, 36 bands, 109 irreducible k-points): 6 s on 4 vCPUs (AMD EPYC).", "Together these used 5.7 vCPU-hours."]}}